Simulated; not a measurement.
{"formula": "K3Ce2PaSe6", "space_group": "C2/m", "property": "orbital make-up of the electronic states", "method": {"name": "r²SCAN+rVV10, with Löwdin's projections of the states", "program": "our DFT code", "known_error": "In our tests on 61 crystals, our DFT code and VASP agreed within 0.05 eV on a centre and 1 point on a share nine times in ten, but another choice of orbitals often changes a share by 10 to 60% of itself, and typically moves a centre by 0.1 eV, or by 0.3 for an early metal's d and 0.7 for a metal's p."}, "notes": ["Our DFT code projects the states on free atoms' orbitals, made orthogonal by Löwdin's method, and our own script averages over energy, so counts and shares are approximate.", "A shell's centre is the mean energy of the middle 80% of its filled states, over all its element's atoms, and its marks are the means around their 10% and 90% points. Its count includes its share of the bonds, so a formally empty shell has one too.", "Energies are from the Fermi level, and states are counted down to −12 eV, or −17 for K 3p, Ce 5d, Pa 6d and Se 4p. A shell may have gaps between its marks, so its centre is a mean and needn't be a level. Weight in a distant band can pull a mark far out, and the centre too.", "In reality the 5f states of Pa are much changed by spin–orbit coupling and by correlation, which are left out, so their figures are only a rough guide.", "Densities of states are of both spins, and are converged to about 5%, except beside narrow peaks and in dips. Those at the Fermi level are averaged over about 0.1 eV, so beside a steep edge they take in its tail.", "The empty d shell of K isn't projected on, though those of Ca, Sr and Ba are. So the other atoms' figures take in part of that weight, and can read up to about a fifth higher than they would beside one of those three.", "The rest of the states lies in shells that aren't named, such as most elements' outer s, or in no orbital, as between the atoms. Most metals' empty p shells aren't projected on, so their neighbours' counts and shares take in part of that weight.", "The d shells of Ce and Pa are wide enough to take in part of the neighbours' states, so their weight in the filled states and at the Fermi level can be too high.", "These states are calculated without spin–orbit coupling, which would split Ce 4f and Se 4p.", "The remaining notes are on the crystal's structure and ground state.", "Few compounds of Pa have been made, so a missing competing phase is likelier than usual.", "r²SCAN leaves the 4f electron of trivalent Ce at the Fermi level, which can make an insulator a metal. A partly filled 4f shell has several states in r²SCAN, and a calculation can end in one that is up to 0.1 eV per atom above the lowest.", "A partly filled 5f shell has several states in r²SCAN, and a calculation can end in one that is up to 0.1 eV per atom above the lowest, with another gap and another ranking of the magnetic orders.", "r²SCAN puts the filled 5f levels of protactinium too high and the empty ones too low, which can close a gap, and then makes its magnetic order unreliable.", "r²SCAN+rVV10 can give a metal moments that are too large, or that the real one lacks, and can choose the wrong order."], "caution": "The crystal's structure or ground state is in some doubt; see the notes after the results.", "structure": {"cell": {"a": 7.503, "b": 12.987, "c": 7.963, "beta": 108.32}, "sites": [["K", "2a", 0, 0, 0], ["K", "4g", 0, 0.3315, 0], ["Ce", "4h", 0, 0.1672, 0.5], ["Pa", "2d", 0, 0.5, 0.5], ["Se", "4i", 0.2461, 0, 0.7143], ["Se", "8j", 0.2344, 0.3378, 0.7152]], "relaxed_in": "r²SCAN+rVV10", "starting_structure": "a calculated one from the Alexandria database"}, "values": {"filled_shells": {"K 3p": {"electrons_per_atom": 6.0, "centre_eV": -15.4, "lower_mark_eV": -15.5, "upper_mark_eV": -15.2}, "Ce 5d": {"electrons_per_atom": 1.7, "centre_eV": null, "lower_mark_eV": null, "upper_mark_eV": -2.3}, "Ce 4f": {"electrons_per_atom": 1.3, "centre_eV": -0.9, "lower_mark_eV": -2.7, "upper_mark_eV": -0.5}, "Pa 6d": {"electrons_per_atom": 2.3, "centre_eV": null, "lower_mark_eV": null, "upper_mark_eV": -3.2}, "Pa 5f": {"electrons_per_atom": 1.9, "centre_eV": -1.12, "lower_mark_eV": -3.5, "upper_mark_eV": -0.1}, "Se 4p": {"electrons_per_atom": 4.8, "centre_eV": -3.79, "lower_mark_eV": -4.7, "upper_mark_eV": -3.0}}, "states_at_the_fermi_level_per_eV_per_atom": 0.52, "mean_states_per_eV_per_atom_in_ranges_from_the_fermi_level": {"−1.5 to 0 eV": 0.22, "−0.3 to 0 eV": 0.28, "0 to 0.3 eV": 1.08, "0 to 1.5 eV": 2.05}, "shares_at_the_fermi_level_percent": {"Ce 4f": 35, "Pa 5f": 31, "Ce 5d": 17, "Pa 6d": 8, "Se 4p": 3, "the rest": 5}, "states_at_the_fermi_level_per_eV_per_atom_of_its_element": {"Ce 5d": 0.52, "Ce 4f": 1.1, "Pa 6d": 0.51, "Pa 5f": 1.95, "Se 4p": 0.036}}, "ground_state": {"method": "r²SCAN+rVV10", "program": "our DFT code", "energy_above_hull_meV_per_atom": 19, "magnetic_order": "ferromagnetic", "kind_of_order_is_decided_in_this_method": false}, "notes_on_the_results": {"notes": ["Part of Ce 5d lies far down, among the s bands, which pull its lower mark down to −11.8 eV, and can pull its centre too, which comes out at −4.59 eV, so neither is given as a value.", "Part of Pa 6d lies far down, among the s bands, which pull its lower mark down to −13.8 eV, and can pull its centre too, which comes out at −5.24 eV, so neither is given as a value.", "Within 1.5 eV of the Fermi level the density of states, per eV and atom and averaged over about 0.1 eV, is highest (4.60) at +1.25 eV. It stays above half of that from +0.98 to +1.43 eV. Unaveraged, it is under 0.002, as in a gap or a very light band, from about −2.72 to −0.87 eV.", "The remaining notes are on the crystal's structure and ground state.", "The ground state's moments on protactinium are the spins alone, without the orbital moments that spin–orbit coupling brings. The real moments on protactinium, and their order, may be quite different, or they may vanish.", "The magnetic order is undecided, since an order that lay near or below parallel spins in rougher runs has no final run on this structure.", "A distortion to a lower symmetry shifts atoms by up to 0.02 Å, which is averaged out in the structure that is given.", "Spin–orbit coupling takes the ground state's density of states at the Fermi level from 0.52 to 0.63 per eV per atom."]}, "run_times": {"this_property": ["Our DFT code, r²SCAN+rVV10 single point with density of states, with its SCF unconverged (24 atoms, 80 k-points, 432-point k-mesh for the density of states, spin-polarised): 21 min on 16 vCPUs (Intel Xeon).", "Our DFT code, r²SCAN+rVV10 single point with density of states (24 atoms, 80 k-points, 432-point k-mesh for the density of states, spin-polarised): 39 min on 32 vCPUs (Intel Xeon).", "Together these used 27 vCPU-hours."]}}